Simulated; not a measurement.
{"defect": "a vacancy of O", "passivant": "2 H", "place": "4.7 Å into the amorphous Si₄O₅N₂ from interface 1, Si(001) under Si₄O₅N₂", "stack": "Si₄O₅N₂ on Si(001)", "series": ["the passivants of one O vacancy (at O212, a vacancy of O) in a stack of Si₄O₅N₂ on Si(001), by the passivant", "2 H at the O vacancy of amorphous Si₄O₅N₂ in a stack of Si₄O₅N₂ on Si(001), by its depth at interface 1, Si(001) under Si₄O₅N₂"], "model": "The clean cell has 236 atoms and is 11.5 × 11.5 Å in the plane. It repeats 18 Å of Si and 11 Å of amorphous Si₄O₅N₂, with no vacuum. In the plane the Si has r²SCAN's lattice constant (a = 5.444 Å). The film is one small, fully bonded network of about 2.4 g/cm³, which stands in for the glass. The channel's atoms with one, two and three bonds to O or N number 4, 4 and 1 at interface 1, and 4, 5 and 3 at interface 2. The cell is one of 48 networks that were annealed by switching bonds under a model of springs, with six H atoms on chosen sorts of site. The learned potential PET-MAD relaxed the lowest, and r²SCAN chose among eight for a low energy, a clean gap, a small field in the channel and a usual density. The cell was aged until 47 anneals and pushes with PET-MAD proposed nothing that r²SCAN put 0.01 eV lower. r²SCAN then relaxed its atoms and its period. A real interface has many local structures, and this is only one.", "method": "Plane-wave PAW DFT in our DFT code, with waves that fade out about a cutoff of 510 eV and end at 561, the one k-point (¼, ¼, ¼) and 0.01 eV of Gaussian smearing. The meta-GGA r²SCAN and the screened hybrid HSE06 each relaxed all the atoms, at a fixed lattice. The learned potential PET-MAD, which knows no charge, relaxed 48 starts of the bare defect and 54 with the passivant, and proposed their forms. Rough neutral single points, and then the relaxed states' orbitals, suggested which charges could be stable with the Fermi level between about -1.5 and 2.8 eV on HSE06's scale below. No charge past ±4 was tried, nor past ±2 in a cell that differs from the clean one only by an O atom or an added H. r²SCAN relaxed the likeliest forms, and any that were built by rule, with the charge +2, +1 or 0 when bare and +4, +3, +2, +1 or 0 with the passivant. In each charge that the bare defect or the passivated one held, it also relaxed any new form among the lowest two that another learned potential found from those forms and 32 or more distortions. For the bare and the passivated defect that search had two rounds, whose starts and forms are counted together, repeats included. The second had more and other distortions, and handed up to twice as many forms to r²SCAN. In the end each charge's Gaussian was moved across the layers from the defect's centre, by its fitted dipole over that charge and by 4 Å at most. The dipole was fitted again there, and that correction is the one used unless it gave a lower energy. The forms were then ranked again. HSE06 relaxed the lowest of them, and further starts. Each charge's lowest state was then solved again with a free spin and a search for lower electronic states. A charge counts only if it stays at the defect, and its periodic images are removed by this study's own solution of Komsa and Pasquarello's model for layered dielectrics. The single points are only of the charges that HSE06 holds. So small a cell can't show a shallow level. A layer's band edges are calculated apart, in the same functional on a k-mesh, and lined up by the potential at its inner atoms. They are the bulk material's, and lack a thin layer's confinement, though a monolayer's are those of the lone sheet. A crystal's have r²SCAN's shift from spin–orbit coupling, which nothing else has, and a glass's lie in the tails of its bands. No energy has vibrations or temperature.", "known_errors": "Against 10 measured activation energies of H₂'s reaction with dangling bonds and of the H's loss, with zero-point terms, HSE06 was 0.35 eV off on average (16% of their size). That missed our marks, but beat predicting no change between like cases. The others' mean misses were: HISS 0.36 eV (17%), r²SCAN 0.39 eV (18%). At the Si and Ge of a channel, its barriers counted from H₂ in the gas were on average 0.33 eV too low (21%), and its energies to free an H atom 0.48 eV too high (18%). Some of the measured barriers count from H₂ dissolved in the oxide, which could move that first error by 0.1 eV (6%) either way. Those are all in Si, SiGe, SiC or SiO₂, and no other material's, passivant's or step's energy was checked. r²SCAN's anharmonic X–H stretches were on average 2.6% from 12 measured ones, some of them on free surfaces. That failed our check, as it did no better between like cases than predicting no change. Against 10 measured levels of dangling bonds at Si and SiC under SiO₂, HSE06 was 0.58 eV off on average (28% of the gap). That failed our check, as it did no better between like cases than predicting no change. On Si its +1/0 levels were on average 0.31 eV too low (28%), and its 0/−1 levels 0.13 eV too high (12%). On SiC those of a C adatom over a second-layer C, which may not be the measured centre, were 2.01 eV too high (62%). Against 46 measured levels of main-group defects in bulk crystals, placed in the middle of such stacks' channels, HSE06 gave a value for 43, and was 0.13 eV off on average (7% of the gap). That missed our marks, but beat predicting no change between like cases. Against 24 measured levels of transition metals placed likewise, HSE06 was 0.18 eV off on average (13% of the gap). That passed our check. Against 9 measured levels in insulators, which are less surely assigned, HSE06 gave a value for 7, and was 0.54 eV off on average (8% of the insulator's calculated gap), mostly too low. That missed our marks, but beat predicting no change between like cases. Against 36 measured valence offsets at insulators, HSE06 was 0.73 eV off on average (36% of their size), mostly too low. That missed our marks, but beat predicting no change between like cases. HSE06's isotropic hyperfine couplings were a median of 22% from 9 measured ones. That missed our marks, but beat predicting no change between like cases. A 4×4 k-mesh moved r²SCAN's formation energies of seven defects by up to 0.03 eV (about 1%) in a stack on Si that is 12 Å wide, and a Si vacancy's by 0.18 eV (about 5%) in one of 11 Å. The search for forms had one round unless the method says two, and it can miss a lower one, above all in a glass. After one round, a harder search put some charge over 0.1 eV lower in r²SCAN in 18 of 70 random defects, by 0.55 eV on average (19% of those formation energies) and up to 1.3. After two, a third round did so in 8 of 50 others, by 0.47 eV on average (23% of those formation energies) and up to 1.0. A state with fewer than two unpaired electrons had our DFT code's light search for lower electronic states, and its standard one lowered none of 180 such states. In 139 defects, VASP's r²SCAN levels on the same structures differed by 0.02 eV on average (0.8% of the first layer's HSE06 gap). In 73 cases drawn at random, a wider search from another seed found a passivated form over 0.1 eV lower in r²SCAN for 21, by up to 3.44 eV (74% of its binding energy). In 69 cases, VASP's r²SCAN binding energy on the same structures differed by 0.03 eV on average (0.5%).", "notes": ["In HSE06's charge +4 the passivant has left the vacancy's neighbours, and bonds only to N138 and N129. The stack's own H148 lies within 1.2 Å of the vacant site, so that charge's energies and levels aren't those of an open vacancy.", "In HSE06's charge +3 the passivant has left the vacancy's neighbours, and bonds only to N138 and N129. The stack's own H148 lies within 1.2 Å of the vacant site, so that charge's energies and levels aren't those of an open vacancy.", "In HSE06's charge +2 the passivant has left the vacancy's neighbours, and bonds only to N138 and N129. That charge's energies and levels are those of the open vacancy with the passivant beside it.", "In HSE06's charge +1 the passivant has left the vacancy's neighbours, and bonds only to N138 and N129. That charge's energies and levels are those of the open vacancy with the passivant beside it.", "The lone interstitial: In HSE06's charge +1 it brings the new bond N138–H237. In HSE06's charge −1 it brings the new bond Si176–H237.", "At a level outside the gap of Si, one of the two charges would in time give its carrier to those bands. It stays at the defect here, since this thin cell's gap is wider or its own atoms hold it.", "Bare: In HSE06's charge +2 and +1 a neighbouring H has moved into the vacant site and left its own, which makes another defect. So a level between such a charge and another joins two different defects.", "Bare: In HSE06's charge +2 and +1 the defect's rebonding has left Si147 short of a bond, about 5 Å away and 4.1 Å into the amorphous Si₄O₅N₂ from interface 1, Si(001) under Si₄O₅N₂. In charge +1 an unpaired electron is centred there. A carrier on such an atom counts as staying at the defect, but the place given doesn't follow it there.", "Bare: In HSE06's charge +2 and +1 one of the stack's own H atoms has left its bond (Si147–H148), which makes another defect. Its energy and levels include that reaction.", "Bare: The defect may have further levels in its own layer's wider gap, since a charge whose orbital lies in the bands of Si can't be kept on it here.", "With the passivant: In HSE06's charge +4 and +3 a neighbouring H has moved into the vacant site and left its own, which makes another defect. So a level between such a charge and another joins two different defects.", "With the passivant: In HSE06's charge +4 and +3 the defect's rebonding has left Si147 short of a bond, about 5 Å away and 4.1 Å into the amorphous Si₄O₅N₂ from interface 1, Si(001) under Si₄O₅N₂. In charge +3 an unpaired electron is centred there. A carrier on such an atom counts as staying at the defect, but the place given doesn't follow it there.", "With the passivant: In HSE06's charge +4 and +3 one of the stack's own H atoms has left its bond (Si147–H148), which makes another defect. Its energy and levels include that reaction.", "With the passivant: The defect may have further levels in its own layer's wider gap, since a charge whose orbital lies in the bands of Si can't be kept on it here.", "With the passivant: In charge 0 it lies 4.9 Å into the amorphous Si₄O₅N₂ from interface 2, Si(001) under Si₄O₅N₂."], "conventions": "Edges, levels and orbitals count from each functional's own valence edge of Si, where that layer comes nearest to the bare defect, though a lone interstitial inside that layer counts from the edge at its own place. A built-in field makes that edge vary with depth, which moves any energy that changes the charge. A binding energy is what it takes to remove the passivant, and a reaction energy is negative where passivation gives energy off. An energy at an edge or at mid-gap has the Fermi level there in Si, and each defect in its lowest held charge. Atoms keep their numbers in the clean stack, added ones follow those, and z runs across the layers. Each near atom is at its periodic image nearest the defect, so a bond may cross the cell's edge. An IAO charge is an atom's charge in our DFT code's intrinsic atomic orbitals.", "band_edges_eV": {"HSE06": {"Si": {"valence": 0.0, "conduction": 1.13}, "amorphous Si₄O₅N₂": {"valence": -2.35, "conduction": 3.66}}, "HISS": {"Si": {"valence": 0.0, "conduction": 1.41}, "amorphous Si₄O₅N₂": {"valence": -2.68, "conduction": 4.19}}, "TASK": {"Si": {"valence": 0.0, "conduction": 1.0}, "amorphous Si₄O₅N₂": {"valence": -2.24, "conduction": 4.38}}, "r²SCAN": {"Si": {"valence": 0.0, "conduction": 0.76}, "amorphous Si₄O₅N₂": {"valence": -1.95, "conduction": 3.09}}, "G₀W₀ from HSE06, in the bulk crystal, on HSE06's scale, with no like correction to the defect's levels": {"known_error": "G₀W₀'s edges aren't shown to be better than the hybrids'. It has no vertex terms or vibrations, its gap of Si is 1.41 eV, or 26% over the 1.12 measured at room temperature, and a start from r²SCAN made seven crystals' gaps 6 to 15% narrower.", "Si": {"valence": -0.55, "conduction": 0.86}}}, "binding_energy_eV": {"against 2 free H atoms": {"with both in charge +2": {"HSE06": 3.69, "HISS": 3.55, "r²SCAN": 3.83}, "with both in charge +1": {"HSE06": 3.12, "HISS": 3.0, "r²SCAN": 3.2}, "with both in charge 0": {"HSE06": 7.2, "HISS": 7.55, "r²SCAN": 7.3}, "at the valence edge": {"HSE06": 6.88, "HISS": 6.93, "r²SCAN": 7.29}, "at mid-gap": {"HSE06": 7.2, "HISS": 7.55, "r²SCAN": 7.3}, "at the conduction edge": {"HSE06": 7.2, "HISS": 7.55, "r²SCAN": 7.3}}, "against 2 separate atoms of interstitial H, as found at one place 4.3 Å into the amorphous Si₄O₅N₂": {"at the valence edge, where HSE06 gives that the charge +1": {"HSE06": 3.58, "r²SCAN": 4.55}, "at mid-gap, where HSE06 gives that the charge +1": {"HSE06": 5.04, "r²SCAN": 5.15}, "at the conduction edge, where HSE06 gives that the charge −1": {"HSE06": 4.27, "r²SCAN": 4.39}}}, "reaction_energy_at_mid-gap_eV": {"exchanging atoms with H₂ molecules": {"HSE06": -2.67, "HISS": -3.03, "r²SCAN": -2.63}}, "effect on the gap of Si": {"bare, it has a deep level in the gap; with the passivant, it is neutral across the gap": ["HSE06", "HISS", "TASK", "r²SCAN"]}, "lowest_held_charges_as_the_Fermi_level_rises_through_that_gap": {"bare": {"HSE06": ["+1", "0"], "HISS": ["+1", "0"], "TASK": ["+1", "0"], "r²SCAN": ["+1", "0"]}, "passivated": {"HSE06": ["0"], "HISS": ["0"], "TASK": ["0"], "r²SCAN": ["0"]}}, "charge_transition_levels_eV": {"bare": {"+2/+1": {"HSE06": -0.45, "HISS": -0.31}, "+1/0": {"HSE06": 0.33, "HISS": 0.62}}, "passivated": {"+4/+3, which are never the lowest together in HSE06": {"HSE06": -1.24, "HISS": -1.15, "TASK": -1.74, "r²SCAN": -1.53}, "+4/0": {"HSE06": -1.36, "HISS": -1.3, "TASK": -1.89, "r²SCAN": -1.66}, "+2/+1, which are never the lowest together in HSE06": {"HSE06": 0.12, "HISS": 0.24, "TASK": 0.13, "r²SCAN": -0.15}, "+1/0, which are never the lowest together in HSE06": {"HSE06": -3.75, "HISS": -3.93, "TASK": -5.0, "r²SCAN": -4.08}}}, "agreement_of_the_functionals": {"spread_of_the_binding_energy_at_mid-gap": "0.35 eV, or 5% of HSE06's binding energy", "all_give_the_reaction_with_the_elements_one_sign": true}, "bare_at_mid-gap_in_HSE06": [{"charge": "0", "net_spin_moment_mu_B": 0, "atoms": [{"atom": "Si171", "bonds_angstrom": {"O185": 1.624, "O203": 1.672, "N129": 1.749}, "bond_angles_degrees": [100.1, 100.3, 109.4], "iao_charge": 1.27, "iao_charge_in_the_clean_stack": 1.75}, {"atom": "Si155", "bonds_angstrom": {"O200": 1.622, "O209": 1.656, "N138": 1.729}, "bond_angles_degrees": [102.1, 104.3, 112.3], "iao_charge": 1.36, "iao_charge_in_the_clean_stack": 1.78}], "distances_across_the_defect_angstrom": {"Si171–Si155": 2.83}, "largest_move_of_a_host_atom_angstrom": {"within 5 Å": 0.22, "beyond": 0.13}, "included_correction_for_periodic_images_eV": 0.0}], "passivated_in_HSE06": [{"charge": "+4", "net_spin_moment_mu_B": 0, "atoms": [{"atom": "H237", "bonds_angstrom": {"N138": 1.033}, "iao_charge": 0.37}, {"atom": "H238", "bonds_angstrom": {"N129": 1.032}, "iao_charge": 0.33}, {"atom": "Si171", "bonds_angstrom": {"O185": 1.581, "O203": 1.591, "O187": 1.726, "N129": 1.77}, "bond_angles_degrees": [90.8, 105.3, 108.8, 110.6, 119.9, 122.0], "iao_charge": 1.74, "iao_charge_in_the_clean_stack": 1.75}, {"atom": "Si155", "bonds_angstrom": {"H148": 1.469, "O200": 1.583, "O209": 1.602, "N138": 1.814}, "bond_angles_degrees": [105.3, 108.1, 108.6, 109.7, 110.7, 114.2], "iao_charge": 1.55, "iao_charge_in_the_clean_stack": 1.78}, {"atom": "Si147", "bonds_angstrom": {"O186": 1.562, "N140": 1.65, "N132": 1.683}, "bond_angles_degrees": [96.3, 125.0, 137.5], "iao_charge": 1.69, "iao_charge_in_the_clean_stack": 1.41}, {"atom": "H148", "bonds_angstrom": {"Si155": 1.469}, "iao_charge": -0.2, "iao_charge_in_the_clean_stack": -0.2}], "distances_across_the_defect_angstrom": {"Si171–Si155": 4.65}, "new_bonds_angstrom": {"N129–H238": 1.03, "N138–H237": 1.03, "H148–Si155": 1.47, "Si171–O187": 1.73}, "broken_bonds_angstrom": {"Si147–H148": 4.6}, "largest_move_of_a_host_atom_angstrom": {"within 5 Å": 2.61, "beyond": 0.26}, "included_correction_for_periodic_images_eV": 1.88}, {"charge": "+3", "net_spin_moment_mu_B": 1, "atoms": [{"atom": "H237", "bonds_angstrom": {"N138": 1.032}}, {"atom": "H238", "bonds_angstrom": {"N129": 1.032}, "iao_charge": 0.34}, {"atom": "Si171", "bonds_angstrom": {"O185": 1.579, "O203": 1.592, "O187": 1.73, "N129": 1.766}, "bond_angles_degrees": [90.5, 105.6, 108.6, 110.4, 119.9, 122.3], "iao_charge": 1.74, "iao_charge_in_the_clean_stack": 1.75}, {"atom": "Si155", "bonds_angstrom": {"H148": 1.469, "O200": 1.586, "O209": 1.586, "N138": 1.822}, "bond_angles_degrees": [105.0, 106.0, 107.7, 112.0, 112.2, 113.3], "iao_charge": 1.55, "iao_charge_in_the_clean_stack": 1.78}, {"atom": "Si147", "bonds_angstrom": {"O186": 1.63, "N140": 1.743, "N132": 1.793}, "bond_angles_degrees": [88.5, 110.3, 123.7], "iao_charge": 1.23, "iao_charge_in_the_clean_stack": 1.41}, {"atom": "H148", "bonds_angstrom": {"Si155": 1.469}, "iao_charge": -0.2, "iao_charge_in_the_clean_stack": -0.2}], "distances_across_the_defect_angstrom": {"Si171–Si155": 4.63}, "new_bonds_angstrom": {"N129–H238": 1.03, "N138–H237": 1.03, "H148–Si155": 1.47, "Si171–O187": 1.73}, "broken_bonds_angstrom": {"Si147–H148": 5.06}, "largest_move_of_a_host_atom_angstrom": {"within 5 Å": 2.62, "beyond": 1.13}, "hirshfeld_spins": {"Si147": 0.67}, "hyperfine_couplings_MHz": [{"atom": "Si147", "isotope": "Si-29", "isotropic": -1081.7, "principal_values": [-1195.0, -1026.2, -1023.8]}, {"atom": "O186", "isotope": "O-17", "isotropic": -105.8, "principal_values": [-127.5, -95.8, -94.0]}, {"atom": "N132", "isotope": "N-14", "isotropic": 32.4, "principal_values": [28.4, 28.7, 40.0]}, {"atom": "N140", "isotope": "N-14", "isotropic": 14.8, "principal_values": [11.2, 11.4, 21.7]}], "included_correction_for_periodic_images_eV": 1.02}, {"charge": "+2", "net_spin_moment_mu_B": 0, "atoms": [{"atom": "H237", "bonds_angstrom": {"N138": 1.03}}, {"atom": "H238", "bonds_angstrom": {"N129": 1.031}, "iao_charge": 0.32}, {"atom": "Si171", "bonds_angstrom": {"O185": 1.601, "O203": 1.64, "N129": 1.855}, "bond_angles_degrees": [94.9, 104.7, 104.9], "iao_charge": 1.31, "iao_charge_in_the_clean_stack": 1.75}, {"atom": "Si155", "bonds_angstrom": {"O200": 1.599, "O209": 1.628, "N138": 1.861}, "bond_angles_degrees": [98.5, 104.8, 105.4], "iao_charge": 1.35, "iao_charge_in_the_clean_stack": 1.78}], "distances_across_the_defect_angstrom": {"Si171–Si155": 2.81}, "new_bonds_angstrom": {"N129–H238": 1.03, "N138–H237": 1.03}, "largest_move_of_a_host_atom_angstrom": {"within 5 Å": 0.27, "beyond": 0.13}, "localised_orbitals": [{"spin": "both", "filling": 0.0, "share_on_the_near_atoms": 0.9, "largest_shares": {"Si171": 0.33, "O203": 0.06, "O209": 0.05}}], "included_correction_for_periodic_images_eV": 0.51}, {"charge": "+1", "net_spin_moment_mu_B": 1, "atoms": [{"atom": "H237", "bonds_angstrom": {"N138": 1.027}, "iao_charge": 0.35}, {"atom": "H238", "bonds_angstrom": {"N129": 1.026}, "iao_charge": 0.32}, {"atom": "Si171", "bonds_angstrom": {"O185": 1.639, "O203": 1.667, "N129": 1.969}, "bond_angles_degrees": [90.5, 97.1, 101.2], "iao_charge": 1.05, "iao_charge_in_the_clean_stack": 1.75}, {"atom": "Si155", "bonds_angstrom": {"O200": 1.642, "O209": 1.656, "N138": 1.973}, "bond_angles_degrees": [93.3, 96.8, 101.9], "iao_charge": 1.09, "iao_charge_in_the_clean_stack": 1.78}], "distances_across_the_defect_angstrom": {"Si171–Si155": 3.05}, "new_bonds_angstrom": {"N129–H238": 1.03, "N138–H237": 1.03}, "largest_move_of_a_host_atom_angstrom": {"beyond": 0.11}, "hirshfeld_spins": {"Si171": 0.37, "Si155": 0.33}, "hyperfine_couplings_MHz": [{"atom": "Si171", "isotope": "Si-29", "isotropic": -1123.2, "principal_values": [-1189.7, -1093.4, -1086.5]}, {"atom": "Si155", "isotope": "Si-29", "isotropic": -1096.8, "principal_values": [-1157.0, -1069.0, -1064.3]}, {"atom": "O203", "isotope": "O-17", "isotropic": -89.2, "principal_values": [-102.6, -83.2, -81.8]}, {"atom": "O209", "isotope": "O-17", "isotropic": -60.6, "principal_values": [-75.4, -53.8, -52.6]}], "localised_orbitals": [{"eV": -0.46, "spin": "up", "filling": 1.0, "share_on_the_near_atoms": 0.9, "largest_shares": {"Si171": 0.33, "Si155": 0.3, "O203": 0.05}}, {"eV": 1.61, "spin": "down", "filling": 0.0, "share_on_the_near_atoms": 0.71, "largest_shares": {"Si171": 0.26, "Si155": 0.23}}], "included_correction_for_periodic_images_eV": 0.12}, {"charge": "0", "net_spin_moment_mu_B": 0, "atoms": [{"atom": "H237", "bonds_angstrom": {"Si171": 1.459}, "iao_charge": -0.15}, {"atom": "H238", "bonds_angstrom": {"Si155": 1.466}, "iao_charge": -0.18}, {"atom": "Si171", "bonds_angstrom": {"H237": 1.459, "O203": 1.615, "O185": 1.616, "N129": 1.729}, "bond_angles_degrees": [107.1, 107.5, 109.0, 109.9, 110.5, 112.7], "iao_charge": 1.47, "iao_charge_in_the_clean_stack": 1.75}, {"atom": "Si155", "bonds_angstrom": {"H238": 1.466, "O209": 1.625, "O200": 1.626, "N138": 1.73}, "bond_angles_degrees": [106.5, 107.0, 107.4, 111.9, 111.9, 112.1], "iao_charge": 1.5, "iao_charge_in_the_clean_stack": 1.78}], "distances_across_the_defect_angstrom": {"Si171–Si155": 4.77}, "new_bonds_angstrom": {"Si155–H238": 1.47, "Si171–H237": 1.46}, "largest_move_of_a_host_atom_angstrom": {"within 5 Å": 1.33, "beyond": 0.21}, "included_correction_for_periodic_images_eV": 0.0, "near_atoms_angstrom": {"N138": [0.33, -0.94, 1.14], "Si155": [0.62, 0.75, 1.42], "H237": [-0.53, -0.9, -1.53], "O200": [-0.51, 1.68, 0.71], "O209": [2.03, 1.11, 0.71], "Si164": [-1.18, -1.7, 1.35], "O204": [-1.24, -2.75, 0.11], "Si171": [-0.86, -0.59, -2.92], "H238": [0.62, 1.07, 2.85], "H148": [2.27, 1.53, -1.75], "Si152": [-1.67, 2.76, 1.01], "O185": [-1.55, 0.87, -3.03], "O195": [2.39, -1.11, 2.64], "Si183": [3.14, 2.24, 1.01], "N129": [0.53, -0.64, -3.96], "O203": [-1.93, -1.66, -3.49], "O216": [2.54, 3.15, 2.2], "O219": [-0.74, 0.32, 5.24], "O230": [2.17, 5.23], "O225": [0.16, 3.93, 4.21], "Si4": [0.72, 0.33, 6.03]}}], "hydrogen's_vibrations_in_r²SCAN": {"charge": "0", "stretches_with_only_that_bond's_atoms_moving_per_cm": [{"bond": "Si155–H238", "length_angstrom": 1.467, "with_H": {"harmonic": 2306, "anharmonic_fundamental": 2243}, "with_D": {"harmonic": 1659, "anharmonic_fundamental": 1626}}], "harmonic_modes_of_its_H_with_all_other_atoms_held_per_cm": [803, 809, 822, 871, 2271, 2334], "their_zero_point_energy_eV": {"H": 0.49, "D": 0.347}}, "higher_forms_with_the_passivant": {"charge +4": {"r²SCAN": [{"eV_higher": 1.08, "net_spin_moment_mu_B": 0, "new_bonds_angstrom": {"N129–H237": 1.04, "N134–H238": 1.03, "H148–Si155": 1.5, "Si171–O187": 1.72}, "broken_bonds_angstrom": {"Si147–H148": 4.3}}, {"eV_higher": 1.9, "net_spin_moment_mu_B": 0, "new_bonds_angstrom": {"N134–H237": 1.03, "H148–Si155": 1.49, "Si171–O187": 1.75, "O185–H238": 1.01}, "broken_bonds_angstrom": {"Si147–H148": 4.33}}]}, "charge +3": {"r²SCAN": [{"eV_higher": 0.8, "net_spin_moment_mu_B": 1, "new_bonds_angstrom": {"H148–Si155": 1.47, "Si171–O187": 1.76, "O185–H237": 1.01, "O195–H238": 1.0}, "broken_bonds_angstrom": {"Si147–H148": 4.48}}, {"eV_higher": 0.83, "net_spin_moment_mu_B": 1, "new_bonds_angstrom": {"N129–H237": 1.04, "N134–H238": 1.03, "H148–Si155": 1.5, "Si171–O187": 1.73}, "broken_bonds_angstrom": {"Si147–H148": 4.78}}, {"eV_higher": 1.58, "net_spin_moment_mu_B": 1, "new_bonds_angstrom": {"N134–H237": 1.03, "H148–Si155": 1.49, "Si171–O187": 1.76, "O185–H238": 1.03}, "broken_bonds_angstrom": {"Si147–H148": 4.82}}]}, "charge +2": {"r²SCAN": [{"eV_higher": 0.13, "net_spin_moment_mu_B": 0, "new_bonds_angstrom": {"N129–H237": 1.03, "N134–H238": 1.03}}, {"eV_higher": 0.72, "net_spin_moment_mu_B": 0, "new_bonds_angstrom": {"N134–H237": 1.03, "O185–H238": 1.0}}, {"eV_higher": 0.84, "net_spin_moment_mu_B": 0, "new_bonds_angstrom": {"N129–H238": 1.03, "N138–H237": 1.03, "H148–Si155": 1.47, "Si171–O187": 1.74}, "broken_bonds_angstrom": {"Si147–H148": 5.36}}, {"eV_higher": 1.4, "net_spin_moment_mu_B": 0, "new_bonds_angstrom": {"O185–H237": 1.0, "O229–H238": 1.02}}]}, "charge 0": {"r²SCAN": [{"eV_higher": 0.1, "net_spin_moment_mu_B": 0, "new_bonds_angstrom": {"Si155–H238": 1.46, "Si171–H237": 1.45}}, {"eV_higher": 4.67, "net_spin_moment_mu_B": 0, "new_bonds_angstrom": {"N129–H238": 1.01, "N138–H237": 1.03}, "broken_bonds_angstrom": {"N129–Si171": 3.18}}]}}, "run_times": ["r²SCAN relaxation in our DFT code, 47 runs (235 to 237 atoms): 60 to 573 s each on 16 vCPUs (AMD EPYC, AMD EPYC 9755, AMD EPYC 9R45, Intel Xeon).", "search of the defect's forms with the learned potential PET-MAD, 6 runs (235 to 237 atoms): 160 to 648 s each on 16 vCPUs (AMD EPYC, Intel Xeon).", "r²SCAN single point with a search for lower states in our DFT code, 7 runs (235 to 237 atoms): 89 to 412 s each on 16 vCPUs (AMD EPYC, Intel Xeon).", "r²SCAN rough single points on the proposed forms in our DFT code, 15 runs (235 to 237 atoms): 23 to 210 s each on 16 vCPUs (AMD EPYC, AMD EPYC 9755, Intel Xeon).", "relaxations with a learned potential, and not DFT, 16 runs (235 to 237 atoms): 3 to 14 s each on one shared H100.", "r²SCAN relaxation in our DFT code, 29 runs (235 to 237 atoms): 10 to 30 s each on one H100.", "r²SCAN single point with a search for lower states in our DFT code, 6 runs (235 to 237 atoms): 11 to 19 s each on one H100.", "HSE06 relaxation in our DFT code, 3 runs (235 to 236 atoms): 245 to 731 s each on 16 vCPUs (AMD EPYC, Intel Xeon).", "HSE06 single point with a search for lower states in our DFT code, 4 runs (236 to 237 atoms): 29 to 33 s each on one H200.", "HSE06 relaxation in our DFT code, 6 runs (235 to 237 atoms): 14 to 29 s each on one H100.", "HSE06 single point with a search for lower states in our DFT code, 2 runs (235 atoms): 669 to 780 s each on 32 vCPUs (AMD EPYC, Intel Xeon).", "HSE06 single point with a search for lower states in our DFT code, 6 runs (235 to 237 atoms): 29 to 42 s each on one H100.", "HISS single point with a search for lower states in our DFT code, 2 runs (235 atoms): 907 to 1,136 s each on 32 vCPUs (AMD EPYC 9755).", "HISS single point with a search for lower states in our DFT code (236 atoms): 48 s on one H200.", "HISS single point with a search for lower states in our DFT code, 6 runs (235 to 237 atoms): 44 to 63 s each on one H100.", "TASK single point with a search for lower states in our DFT code, 8 runs (235 to 237 atoms): 11 to 18 s each on one H100.", "TASK single point with a search for lower states in our DFT code (236 atoms): 90 s on 16 vCPUs (AMD EPYC).", "r²SCAN displacements of hydrogen in our DFT code (237 atoms): 646 s on 16 vCPUs (AMD EPYC 9755).", "HSE06 relaxation in our DFT code, 4 runs (237 atoms): 14 to 27 s each on one H200."]}